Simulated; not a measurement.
{"fragment": "Al(CH3CH(CH2)CH3)F2", "formula": "AlC4H9F2", "abbreviations": {"CH3CH(CH2)CH3": "isobutyl, C4H9"}, "face": "D0₂₃-ZrAl₃(110)", "about": "Part of a network of reactions for the thermal atomic layer deposition of ZrAl3 on itself. The slab was cut from the crystal at rev-vdW-DF2's lattice (a = 4.007, c = 17.296 Å), and is 8.6 Å thick, with its lowest 57% of atoms held and Al outermost. In rev-vdW-DF2 it had the lowest surface energy of 26 endings of 5 low-index faces that aren't polar, each in its smallest cell, at chemical potentials midway between those of the film's equilibria with its two neighbouring solids. In rev-vdW-DF2's tests of this slab with Cl, CO and an adatom, a finer k-mesh than the energies' moved an energy of adsorption by up to 0.03 eV (1.9%), a wider cell (where the site was the same) by 0.01 eV (0.7%), and more held layers by 0.05 eV (3.6%), where the percentages are of those energies' mean size. The film is taken to be this form of the crystal, though it may grow in another, or be amorphous.", "method": "Plane-wave PAW DFT. rev-vdW-DF2 made the structures and vibrations, from starts that learned potentials proposed, and r²SCAN+rVV10, optB88-vdW and RPBE are single points on those structures. optB88-vdW is close kin to rev-vdW-DF2, so their agreement shows little, and RPBE has no dispersion, so it binds large fragments too weakly. A star marks what is adsorbed. Each fragment is alone in its cell on a clean face, where a film that grows is crowded and rough. Energies are electronic, with no zero-point energy unless they say so. The slab is Al66Zr18, with its lowest 48 atoms held, in a cell of 1.47 nm² by 27.5 Å, with a dipole correction. Its k-mesh is 2×2 shifted for structures and 3×3 shifted for energies, which are extrapolated from a Gaussian smearing of 0.2 eV. Each energy had a search for lower electronic states. rev-vdW-DF2's also tested for a magnet, and the other methods have spin only where it found one. Free molecules and solids were relaxed in rev-vdW-DF2 too, in cells and meshes of their own, and each method has one cutoff for them and the slab. Atoms count as bonded within 1.22 times the sum of their covalent radii plus 0.1 Å, and hollows of different stacking aren't told apart. Wavenumbers are with the slab held still, so by the reduced mass the stretch of a bond to one of its atoms is too low, by up to about half where that atom is much the lighter.", "search": "The learned potential PET-MAD relaxed 112 starts, which were made by docking it at random sites. It then tried 96 changes to the lowest. Another learned potential relaxed 144 more starts. DFT relaxed 5 of the proposed structures.", "known_errors": ["Against 9 binding energies of H, O and small molecules on Ru, Rh and Ir, derived from measurements, the mean absolute error was 0.33 eV (29% of the mean size) in rev-vdW-DF2, 0.49 (43%) in r²SCAN+rVV10, 0.33 (29%) in optB88-vdW and 0.29 (25%) in RPBE. In rev-vdW-DF2, all of them were too strong. RPBE's error is mostly that of NH₃ and two alkanes, which it binds too weakly or not at all. In rev-vdW-DF2, 7 differences between them of over 0.2 eV (0.61 on average) were 25% off, and 100% had the right sign. So rev-vdW-DF2 missed our pass mark (0.2 eV and 25%, with differences under 50% off and 85% right in sign). Trends between faces are barely tested. No measured case had a halogen, a precursor or a large ligand, or was on Mo or a compound.", "In all 26 whole reactions that were checked against tabulated enthalpies (of metal halides, carbonyls and RuO₄), all four methods put the way from the gaseous precursor to the film too far uphill, by a mean 1.6 to 1.9 eV a molecule (47% to 57% of the mean size). Their spread doesn't show this error, and how it's shared among the steps is unknown.", "A random 75 early fragments were searched again, about three times as hard and from another seed. In rev-vdW-DF2 that found a state over 0.1 eV lower (3% of a mean formation energy) in 6 of them, by at most 0.8 eV. The larger ones among them had had about 50 to 65 starts on PET-MAD, where later ones have 112."], "first_starts_that_became_something_else_on_PET-MAD": {"AlF2* + CH3CH(CH2)CH3*": 1}, "adsorption_energy_eV": {"reaction": "Al(CH3CH(CH2)CH3)F2(g) → Al(CH3CH(CH2)CH3)F2*", "rev-vdW-DF2": -2.16, "r²SCAN+rVV10": -2.41, "optB88-vdW": -2.2, "RPBE": -1.26, "range": "1.15 eV, 57% of their mean size (0.25 eV without RPBE)", "signs": "agree"}, "formation_energy_eV": {"reaction": "Al(solid) + 4 CH4(g) + 2 HF(g) → Al(CH3CH(CH2)CH3)F2* + 4.5 H2(g)", "rev-vdW-DF2": -2.28, "r²SCAN+rVV10": -2.25, "optB88-vdW": -2.62, "RPBE": -0.66, "range": "1.96 eV, 100% of their mean size (0.37 eV without RPBE)", "signs": "agree"}, "desorption": {"about": "Whole, by detailed balance with an ideal gas, assuming that every collision sticks with no barrier, on 15 sites a nm². It may react sooner. The adsorbate's atoms vibrate harmonically on a rigid slab, with imaginary modes and those under 50 cm⁻¹ raised to that, which understates the entropy of what is loosely bound.", "°C": [200, 300, 400], "rev-vdW-DF2_zero_point_change_on_adsorbing_eV": -0.02, "free_energy_of_adsorption_at_10_Pa_eV": {"rev-vdW-DF2": [-0.77, -0.49, -0.21], "r²SCAN+rVV10": [-1.02, -0.74, -0.46], "optB88-vdW": [-0.82, -0.53, -0.25], "RPBE": [0.12, 0.41, 0.69]}, "log10_rate_constant_per_s": {"rev-vdW-DF2": [-4.4, -0.5, 2.2], "r²SCAN+rVV10": [-7.0, -2.7, 0.4], "optB88-vdW": [-4.8, -0.9, 1.9], "RPBE": [5.2, 7.4, 9.0], "range": [12.2, 10.1, 8.6], "range_without_RPBE": [2.6, 2.2, 1.8]}}, "in_rev-vdW-DF2": {"bonded": "Al to 2 Al and 1 Zr; F to 1 Al (×2)", "bonds_to_the_slab_Å": {"Al1–Al(s)": [2.83, 2.83], "Al1–Zr(s)": [2.96], "F15–Al(s)": [1.88], "F16–Al(s)": [1.87]}, "own_bonds_Å": {"Al1–C2": 1.98, "C2–C5": 1.53, "C5–C7": 1.53, "C5–C11": 1.53, "Al1–F15": 1.85, "Al1–F16": 1.86}, "bader_charge_e": -1.11, "bader_charges_e": {"Al1": 1.58, "C2": -0.66, "C5": 0.08, "C7": 0.02, "C11": 0.03, "F15": -0.96, "F16": -0.97}, "work_function_eV": {"clean": 4.21, "with_it": 4.21}, "d_band_centre_of_the_bonded_atoms_when_clean_eV": 1.24, "largest_move_of_a_slab_atom_Å": 0.16, "wavenumbers_cm-1": "23 49 65 92 97 121 147 163 202 224 233 260 320 329 368 381 425 439 467 631 646 803 887 936 940 987 1045 1135 1164 1168 1267 1273 1347 1365 1385 1427 1435 1447 1450 2588 2892 2925 2930 2932 2989 2992 2995 3003", "poses_and_their_eV_above_it_on_the_structures_mesh": [["Al to 2 Al and 1 Zr; F to 1 Al (×2)", 0.0], ["Al to 3 Al and 1 Zr; F to 1 Al (×2)", 0.0], ["Al to 4 Al and 1 Zr; F to 1 Al (×2)", 0.02]], "structure_Å": "Al1 0.00 0.00 1.44; C2 -0.78 0.74 3.09; H3 -0.49 1.80 3.15; H4 -0.30 0.25 3.96; C5 -2.31 0.62 3.21; H6 -2.76 0.93 2.23; C7 -2.75 -0.82 3.47; H8 -3.85 -0.90 3.51; H9 -2.35 -1.18 4.43; H10 -2.39 -1.51 2.68; C11 -2.90 1.58 4.25; H12 -2.64 2.62 4.02; H13 -2.50 1.34 5.25; H14 -4.00 1.50 4.29; F15 1.85 0.05 1.62; F16 0.03 -1.86 1.61; Zr(s) -0.37 0.36 -1.48; Al(s) 2.31 -0.12 -0.20; Al(s) 0.17 -2.31 -0.20"}, "run_times": ["a search for a fragment's poses with the learned potential PET-MAD (100 atoms): 997 s on 16 vCPUs (Intel Xeon).", "relaxations with a learned potential, and not DFT (100 atoms): 11 s on one shared H100.", "rev-vdW-DF2 relaxation of a slab, 6 runs (84 to 100 atoms): 34 to 305 s each on 16 vCPUs (AMD EPYC, Intel Xeon).", "rev-vdW-DF2 single point on a slab, with a search for lower electronic states, 4 runs (84 to 100 atoms): 20 to 733 s each on 16 vCPUs (AMD EPYC, Intel Xeon).", "r²SCAN+rVV10 single point on a slab, with a search for lower electronic states, 2 runs (84 to 100 atoms): 105 to 112 s each on 16 vCPUs (AMD EPYC).", "optB88-vdW single point on a slab, with a search for lower electronic states, 2 runs (84 to 100 atoms): 71 to 79 s each on 16 vCPUs (AMD EPYC, Intel Xeon).", "RPBE single point on a slab, with a search for lower electronic states, 2 runs (84 to 100 atoms): 30 to 175 s each on 16 vCPUs (AMD EPYC, Intel Xeon).", "rev-vdW-DF2 force constants of an adsorbate by finite differences in the DFT code, 3 runs (100 atoms): 401 to 936 s each on 16 vCPUs (AMD EPYC, Intel Xeon)."]}